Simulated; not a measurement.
{"material": "GaN with La on 8.33% of the cation sites, stress-free", "series": ["GaN with 4 X on cation sites, in a cell of 48 formula units, stress-free: the element X changes", "Wurtzites with 4 La on cation sites, in a cell of 48 formula units, stress-free: the host changes", "GaN with n La on cation sites, in a cell of 48 formula units, stress-free: the number n changes"], "method": "Plane-wave PAW DFT in our DFT code, with static nuclei, in a neutral periodic cell of 48 formula units, Ga44La4N48. Structures were searched with the learned potential PET-MAD, which also proposed the steps, and relaxed on r²SCAN+rVV10's forces at the k-point (¼, ¼, ¼). Values in r²SCAN, PBEsol and LDA are each relaxed again in that functional, on its own lattice, and HSE06's are single points on the r²SCAN+rVV10 structures. Energies, gaps and charges are taken on four k-points that include Γ, after a search for lower electronic states, which also tries spin in the main method, and in the others if the gap is narrow. A gap is between the last filled and the first empty level there, a defect's included. The smooth cutoff is centred at 570 eV, or 510 eV in HSE06. The cell's size and c/a are free, and it keeps its hexagonal or cubic shape. The cations are in one fixed quasi-random arrangement. Coordinations are Hoppe's effective ones, with their weighted bond lengths. The layered structure is the wurtzite's own cell, relaxed with each column's mean buckling held at zero, so it needn't be a minimum. Rock salt and zinc blende have a quasi-random arrangement of their own. Two cells' levels are lined up by the mean electrostatic potential at their N atoms. There is no vibrational, surface or interface energy.", "known_errors": ["The checks against measurements give mean differences, for r²SCAN+rVV10 unless another method is named. Our marks were set beforehand. A value's is in brackets, and changes between compositions or stresses have to be within 50% of their size, with 80% going the right way.", "The lattice constant a, against AlScN and GaScN films: 0.8% off on 13 values (mark 1%); the changes are 31% off; 9 of 9 go the right way. This met our marks.", "The ratio c/a, against AlScN, AlBN, GaScN and ZnMgO films: 0.9% off on 20 values (mark 1.5%); the changes are 33% off; 12 of 12 go the right way. This met our marks.", "The HSE06 gap, against AlScN, AlBN, AlYN and ZnMgO films: 12% off on 13 values (mark 10%); the changes are 39% off; 7 of 8 go the right way. This missed our marks.", "The dopant's share past which rock salt is lower than wurtzite, against where it first appears in films: 33% off on 4 values (mark 25%). This missed our marks. It's 49% against 35 to 40% in AlScN, 37% against 58% in ZnMgO, and 19% against 30% in AlCrN.", "Other dopants weren't checked, nor the effects of vacancies or strain.", "VASP's r²SCAN+rVV10 differs by 1% on 7 energies (of 339 meV per formula unit on average).", "In undoped crystals, on 33 energies (of 350 meV per formula unit on average), the differences from the RPA are 3% for r²SCAN+rVV10, 5% for r²SCAN, 9% for PBEsol, 6% for LDA and 4% for HSE06.", "A doped cell's stress-free phases are searched twice, the second time harder. So a lower form may remain.", "Another quasi-random arrangement of the dopants changed 36 energies between phases by 5% on average, and 27 meV per formula unit at most."], "energy_over_the_wurtzite_phase_meV_per_formula_unit": {"layered hexagonal (held flat)": {"r²SCAN+rVV10": 435.2, "r²SCAN": 438.1, "PBEsol": 406.9, "LDA": 424.6, "HSE06": 434.6, "methods_agree_on_the_sign": "yes"}, "zinc blende": {"r²SCAN+rVV10": 17.3, "r²SCAN": 18.0, "PBEsol": 16.0, "LDA": 14.7, "HSE06": 23.9, "methods_agree_on_the_sign": "yes"}}, "lowest_of_these": {"r²SCAN+rVV10": "wurtzite", "r²SCAN": "wurtzite", "PBEsol": "wurtzite", "LDA": "wurtzite", "HSE06": "wurtzite"}, "changes": {"from": "GaN, stress-free", "the layered hexagonal (held flat) phase's energy over the wurtzite phase's, in meV per formula unit": {"r²SCAN+rVV10": -55.0, "r²SCAN": -57.3, "PBEsol": -61.2, "LDA": -62.4, "HSE06": -55.1, "methods_agree_on_the_sign": "yes"}, "the zinc blende phase's energy over the wurtzite phase's, in meV per formula unit": {"r²SCAN+rVV10": 3.6, "r²SCAN": 4.0, "PBEsol": 4.4, "LDA": 3.9, "HSE06": 5.0, "methods_agree_on_the_sign": "yes"}, "the wurtzite phase's gap, in eV": {"r²SCAN+rVV10": -0.49, "r²SCAN": -0.48, "PBEsol": -0.46, "LDA": -0.52, "HSE06": -0.46, "methods_agree_on_the_sign": "yes"}, "the wurtzite phase's last filled and first empty levels, in eV": {"HSE06": [0.04, -0.43]}}, "phases": {"wurtzite": {"search": "PET-MAD relaxed 51 starts, of which 51 kept this phase, and r²SCAN+rVV10 refined 2.", "r²SCAN+rVV10": {"a_A": 3.248, "c_A": 5.249, "c_over_a": 1.616, "mean_u": 0.3787, "least_and_most_buckling_of_a_column_A": [0.44, 0.71], "volume_per_cation_site_A3": 23.98, "by_element": {"Ga": {"coordination": 4.0, "bond_A": 1.956, "bader_charge_e": 1.65}, "La": {"coordination": 4.1, "bond_A": 2.326, "bader_charge_e": 1.85}, "N": {"coordination": 3.8, "bond_A": 1.961, "bader_charge_e": -1.66}}}, "r²SCAN": {"a_A": 3.256, "c_A": 5.261}, "PBEsol": {"a_A": 3.253, "c_A": 5.254}, "LDA": {"a_A": 3.222, "c_A": 5.208}, "gap_eV": {"r²SCAN+rVV10": 1.88, "r²SCAN": 1.88, "PBEsol": 1.43, "LDA": 1.61, "HSE06": 2.8}}, "layered hexagonal (held flat)": {"r²SCAN+rVV10": {"a_A": 3.377, "c_A": 4.818, "c_over_a": 1.426, "mean_u": 0.5, "least_and_most_buckling_of_a_column_A": [0.0, 0.0], "volume_per_cation_site_A3": 23.8, "by_element": {"Ga": {"coordination": 3.6, "bond_A": 1.95, "bader_charge_e": 1.67}, "La": {"coordination": 4.4, "bond_A": 2.335, "bader_charge_e": 1.84}, "N": {"coordination": 3.3, "bond_A": 1.952, "bader_charge_e": -1.69}}}, "r²SCAN": {"a_A": 3.375, "c_A": 4.889}, "PBEsol": {"a_A": 3.387, "c_A": 4.798}, "LDA": {"a_A": 3.358, "c_A": 4.744}, "gap_eV": {"r²SCAN+rVV10": 1.67, "r²SCAN": 1.67, "PBEsol": 1.23, "LDA": 1.45, "HSE06": 2.45}, "last_filled_and_first_empty_levels'_shifts_from_the_wurtzite_phase_eV": {"HSE06": [0.26, -0.09]}}, "rock salt": {"search": "PET-MAD relaxed 27 starts, of which 0 kept this phase, and r²SCAN+rVV10 refined 2.", "not_found": "In r²SCAN+rVV10 it distorted past our own limit of 0.40 Å rms. It ended 0.83 Å rms from that lattice's sites. That end lies at +661.2 meV per formula unit from the wurtzite phase."}, "zinc blende": {"search": "PET-MAD relaxed 51 starts, of which 51 kept this phase, and r²SCAN+rVV10 refined 2.", "r²SCAN+rVV10": {"a_A": 4.575, "volume_per_cation_site_A3": 23.94, "by_element": {"Ga": {"coordination": 4.0, "bond_A": 1.956, "bader_charge_e": 1.63}, "La": {"coordination": 4.0, "bond_A": 2.325, "bader_charge_e": 1.84}, "N": {"coordination": 3.8, "bond_A": 1.961, "bader_charge_e": -1.65}}}, "r²SCAN": {"a_A": 4.586}, "PBEsol": {"a_A": 4.581}, "LDA": {"a_A": 4.539}, "gap_eV": {"r²SCAN+rVV10": 1.86, "r²SCAN": 1.87, "PBEsol": 1.41, "LDA": 1.58, "HSE06": 2.75}, "last_filled_and_first_empty_levels'_shifts_from_the_wurtzite_phase_eV": {"HSE06": [-0.06, -0.1]}}}, "r²SCAN+rVV10_structure_of_the_wurtzite_phase": {"cell_A": [[9.745, 0.0, 0.0], [0.0, 11.253, 0.0], [0.0, 0.0, 10.498]], "fractional_positions": {"Ga": "0.9983 0.0032 0.0001; 0.1639 0.2511 0.9981; 0.0022 0.1676 0.2503; 0.1553 0.4150 0.2449; 0.9926 0.9993 0.5000; 0.1576 0.2525 0.4994; 0.9992 0.1673 0.7488; 0.1609 0.4191 0.7563; 0.9970 0.5012 0.0000; 0.1631 0.7498 0.0011; 0.0031 0.6682 0.2499; 0.1577 0.9161 0.2442; 0.9912 0.4977 0.5011; 0.1560 0.7555 0.4997; 0.0012 0.6644 0.7499; 0.1596 0.9149 0.7591; 0.3315 0.0007 0.0020; 0.5006 0.2458 0.0084; 0.3279 0.1748 0.2455; 0.5100 0.4051 0.2466; 0.5097 0.2430 0.4910; 0.3289 0.1576 0.7550; 0.3293 0.5035 0.0131; 0.4943 0.7537 0.9924; 0.3268 0.6834 0.2475; 0.5015 0.9226 0.2410; 0.5076 0.7547 0.5100; 0.3248 0.6722 0.7545; 0.5012 0.9167 0.7579; 0.6696 0.0013 0.9984; 0.8338 0.2491 0.9991; 0.6724 0.1623 0.2490; 0.8377 0.4086 0.2513; 0.6778 0.9950 0.4975; 0.8338 0.2479 0.4988; 0.6685 0.1550 0.7459; 0.8408 0.4149 0.7516; 0.6702 0.4960 0.0038; 0.8403 0.7547 0.9952; 0.8415 0.9223 0.2488; 0.6815 0.4973 0.5064; 0.8369 0.7504 0.5089; 0.6734 0.6702 0.7516; 0.8372 0.9174 0.7507", "La": "0.3368 0.9998 0.4937; 0.5007 0.4046 0.7541; 0.3299 0.5032 0.4773; 0.6644 0.6733 0.2503", "N": "0.0009 0.0073 0.1853; 0.1628 0.2525 0.1829; 0.9979 0.1626 0.4390; 0.1314 0.4052 0.4264; 0.0005 0.0022 0.6887; 0.1676 0.2508 0.6902; 0.9994 0.1677 0.9358; 0.1648 0.4181 0.9450; 0.9949 0.5029 0.1861; 0.1614 0.7510 0.1857; 0.9969 0.6621 0.4395; 0.1364 0.9096 0.4269; 0.0003 0.4988 0.6891; 0.1610 0.7540 0.6887; 0.0007 0.6652 0.9359; 0.1628 0.9166 0.9461; 0.3284 0.0054 0.1958; 0.5028 0.2403 0.1916; 0.3298 0.2003 0.4263; 0.5346 0.4041 0.4362; 0.3277 0.9916 0.7165; 0.4973 0.2097 0.6721; 0.3326 0.1690 0.9425; 0.4951 0.4164 0.9734; 0.3329 0.5039 0.2071; 0.4728 0.7679 0.1712; 0.3339 0.7081 0.4320; 0.5350 0.9038 0.4230; 0.3109 0.5124 0.6993; 0.4985 0.7504 0.6981; 0.3289 0.6674 0.9414; 0.5017 0.9213 0.9423; 0.6720 0.9994 0.1842; 0.8370 0.2454 0.1871; 0.6744 0.1584 0.4352; 0.8352 0.4119 0.4381; 0.6699 0.9911 0.6870; 0.8308 0.2484 0.6877; 0.6660 0.1680 0.9355; 0.8343 0.4142 0.9379; 0.6740 0.4764 0.1844; 0.8609 0.7659 0.1774; 0.6696 0.6641 0.4711; 0.8365 0.9118 0.4373; 0.6920 0.5093 0.6901; 0.8397 0.7534 0.6951; 0.6675 0.6672 0.9456; 0.8345 0.9203 0.9361"}}, "notes_on_the_results": {"doubts": ["In the r²SCAN+rVV10 relaxation's own k-point and electronic state, the zinc blende phase lies at 19.4 meV per formula unit, and not 17.3."]}, "run_times": ["one phase's search with PET-MAD, and its r²SCAN+rVV10 relaxations in our DFT code, 3 runs (96 atoms): 190 to 723 s each on 4 vCPUs (AMD EPYC).", "one phase's search with PET-MAD, and its r²SCAN+rVV10 relaxations in our DFT code, 3 runs (96 atoms): 157 to 776 s each on 8 vCPUs (AMD EPYC, Intel Xeon).", "one route's r²SCAN+rVV10 relaxations and elastic bands in our DFT code, with starts and steps from PET-MAD (96 atoms): 859 s on 4 vCPUs (AMD EPYC).", "r²SCAN+rVV10 single points in our DFT code, with a search for lower electronic states and Bader charges (96 atoms): 454 s on 8 vCPUs (AMD EPYC).", "the phases, bands and saddle relaxed again in r²SCAN, in our DFT code, with steps from PET-MAD (96 atoms): 925 s on 4 vCPUs (AMD EPYC).", "r²SCAN single points in our DFT code, with a search for lower electronic states (96 atoms): 102 s on 8 vCPUs (AMD EPYC).", "the phases, bands and saddle relaxed again in PBEsol, in our DFT code, with steps from PET-MAD (96 atoms): 525 s on 4 vCPUs (AMD EPYC).", "PBEsol single points in our DFT code, with a search for lower electronic states (96 atoms): 69 s on 8 vCPUs (AMD EPYC).", "the phases, bands and saddle relaxed again in LDA, in our DFT code, with steps from PET-MAD (96 atoms): 717 s on 4 vCPUs (AMD EPYC).", "LDA single points in our DFT code, with a search for lower electronic states (96 atoms): 61 s on 8 vCPUs (AMD EPYC).", "HSE06 single points in our DFT code, with a search for lower electronic states (96 atoms): 45 s on one H200."]}